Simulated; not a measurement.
{"formula": "Hg2CdS3", "space_group": "Cc", "property": "dielectric response", "method": {"name": "r²SCAN perturbation theory for the field, and r²SCAN+rVV10 finite displacements for the vibrations, at 0 K", "program": "dft", "known_error": "In our tests against measurements, in r²SCAN, electronic permittivities of main-group and closed-shell compounds were typically 4% too high (65 crystals), and static ones under 20 were 4% off (85, mostly measured at room temperature)."}, "notes": ["In our tests on crystals that have gaps under 1.5 eV and no Pb or Bi, the electronic permittivity was up to 40% off.", "The indices and the reflectance, at normal incidence, hold well below the gap and above the vibrations, and the polarisability is by Clausius and Mossotti's relation. A single permittivity is a mean over directions, and the single index and the reflectance follow from the mean electronic permittivity. The principal indices are listed lowest first, and the birefringence is their spread.", "Tensors have x along a and y in the plane of a and b, and a Born tensor is that of the atom at its site's listed position, with a row for each direction of the field. An element's sites are numbered in the structure's order.", "The listed frequencies are harmonic, at Γ and transverse, with each degenerate set given once. Stability away from Γ wasn't calculated.", "The static permittivity is for a cell that keeps its shape, so it leaves out any part from a piezoelectric strain.", "The values leave out spin–orbit coupling."], "caution": "Some of these results are doubtful; see the notes after them.", "values": {"static_permittivity": 17.0, "electronic_permittivity": 8.57, "ionic_permittivity": 8.48, "refractive_index": 2.93, "principal_refractive_indices": [2.92, 2.922, 2.94], "birefringence": 0.02, "reflectance_below_the_gap": 0.241, "electronic_polarisability_Å3_per_formula_unit": 26.1, "static_permittivity_tensor": [[16.9, 0, -0.3], [0, 16.7, 0], [-0.3, 0, 17.5]], "electronic_permittivity_tensor": [[8.54, 0, -0.03], [0, 8.54, 0], [-0.03, 0, 8.63]], "born_charges_e": [{"site": "Hg1", "mean": 2.79, "tensor": [[2.77, -0.12, -0.1], [0.15, 2.76, 0.02], [-0.11, -0.02, 2.82]]}, {"site": "Hg2", "mean": 2.79, "tensor": [[2.78, -0.12, 0.06], [0.16, 2.76, 0.11], [0.05, -0.12, 2.82]]}, {"site": "Cd", "mean": 2.32, "tensor": [[2.33, -0.02, 0.03], [-0.02, 2.35, -0.11], [0.05, 0.12, 2.27]]}, {"site": "S1", "mean": -2.65, "tensor": [[-2.58, -0.03, 0.1], [-0.01, -2.66, 0.02], [0.08, 0.01, -2.72]]}, {"site": "S2", "mean": -2.57, "tensor": [[-2.62, -0.04, -0.02], [-0.04, -2.63, 0.06], [-0.01, 0.02, -2.46]]}, {"site": "S3", "mean": -2.67, "tensor": [[-2.68, -0.07, -0.06], [-0.05, -2.59, 0.06], [-0.05, 0.05, -2.74]]}], "infrared_active_frequencies_cm-1": [19, 21, 22, 26, 32, 33, 40, 43, 47, 52, 98, 103, 104, 108, 118, 190, 192, 193, 228, 229, 245, 251, 259, 261, 266, 270, 275, 275, 287, 288, 289, 289, 296], "permittivity_that_each_adds": [0.0, 0.01, 0.13, 0.0, 0.07, 0.5, 0.38, 0.0, 0.37, 0.16, 0.07, 0.13, 0.02, 0.06, 0.02, 2.19, 2.14, 2.13, 0.0, 0.0, 0.02, 0.01, 0.0, 0.02, 0.0, 0.01, 0.0, 0.01, 0.0, 0.0, 0.01, 0.0, 0.0], "other_optical_frequencies_cm-1": [], "highest_polar_longitudinal_frequency_cm-1": 296}, "structure": {"cell": {"a": 7.2, "b": 12.468, "c": 7.207, "beta": 109.52}, "sites": [["Hg", "4a", 0.0004, 0.0831, -0.0008], ["Hg", "4a", 0, 0.2507, 0.5], ["Cd", "4a", 0.4993, 0.0834, 0.4988], ["S", "4a", 0.3727, 0.4163, 0.1234], ["S", "4a", 0.3766, 0.0818, 0.1264], ["S", "4a", 0.3762, 0.249, 0.624]], "relaxed_in": "r²SCAN+rVV10", "starting_structure": "a calculated one from the Alexandria database"}, "ground_state": {"method": "r²SCAN+rVV10", "program": "dft", "energy_above_hull_meV_per_atom": 32, "magnetic_order": "none"}, "notes_on_the_results": {"notes": ["The least direct gap is only 0.33 eV in r²SCAN, whose gaps are usually too narrow, so the electronic permittivity and the figures that follow from it may be too large. In our tests r²SCAN's ε∞ was 7% above measurement in GaAs, but 29% in Cu₂O, whose band edge has d states.", "Of the 8.48 that the ions add to the mean permittivity, 2.19 comes from the vibration at 190 cm⁻¹ (kinetic energy 84% S), 2.14 from that at 192 cm⁻¹ (82% S and 12% Cd) and 2.13 from that at 193 cm⁻¹ (81% S and 13% Cd). The lowest vibration that adds 0.1 or more is at 22 cm⁻¹ (89% Hg), and adds 0.13. The polar vibrations' mean frequency, weighted by what each adds and taken over inverse squares, is 77 cm⁻¹.", "The lowest optical vibration's kinetic energy is 90% Hg, and the highest one's 98% S.", "The lowest frequency is too near zero to tell whether the crystal would distort, since for such a vibration a real one under 20 cm⁻¹ can't be told from an imaginary one.", "The remaining notes are on the crystal's structure and ground state.", "In r²SCAN+rVV10, a gap as narrow as this crystal's is often half the real one, or less."]}, "run_times": {"this_property": ["r²SCAN+rVV10 finite-difference Γ-point phonons with their ground state (12 atoms, 135 k-points): 4.9 min on 16 vCPUs (AMD EPYC).", "r²SCAN DFPT permittivity and Born charges with their ground state (12 atoms, 135 k-points, further k-points of its own for the field's response): 2.2 min on 16 vCPUs (AMD EPYC).", "Together these used 1.9 vCPU-hours."]}}